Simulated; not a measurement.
{"material": "monolayer SnS₂ on Os(0001)", "family": "contacts to monolayer semiconductors", "design": {"channel": "SnS2", "contact": "Os", "face": null}, "system": "monolayer SnS₂ on Os(0001)", "channel": "SnS₂", "contact": "Os", "contact_structure": "hcp", "contact_face": "(0001)", "method": "One unstrained sheet on a slab of the contact, relaxed in r²SCAN+rVV10 by our DFT code, with 0.1 eV of Gaussian smearing, from a structure that the learned potential PET-MAD had chosen and relaxed. The free sheet's HSE06 band edges, with spin–orbit shifts from r²SCAN in VASP, are placed by the electrostatic potential at the sheet's innermost atoms. The values are the cells' weighted mean.", "check_against_measurements": {"summary": "Against published spectra of 18 monolayers on clean conductors (such as those of Bruix et al.), hole barriers were 0.20 eV off (root mean square, and 0.64 at worst), and the change from one channel to another 0.13 eV off, while three monolayer transistors' electron barriers (Xing et al. and Liu et al.) were 0.16 to 0.63 eV under the calculated ones. The change from one contact to another is much less sure: in those spectra it was 0.23 eV off, no better than predicting no change (0.20), and in devices, mostly of thicker flakes that were calculated as one sheet, it was 0.34 eV off against 0.42, a gain that rests on one laboratory's series, with only 5 of 14 large calculated changes measured at half their size or more. One more measured contact gave no result, as its relaxation didn't settle. A later comparison, with one spectrum each of MoSSe, WSSe, PtTe₂, phosphorene, arsenene and PbI₂ (such as that of Sakano et al.), was worse: their hole barriers were 0.38 eV off (0.73 for phosphorene), and a change of channel 0.41 eV, against 0.73 for predicting none. Beyond those, only the dichalcogenides of Mo and W, PtSe₂, InSe and GaSe were compared. The other properties, the metallic compounds and most of the other contacts weren't.", "properties": {"electron barrier": {"bar": "missed, with an error of 0.23 eV in a change of contact in spectra, against 0.20 for predicting no change, though it met the bar in devices and, over all the spectra, for a change of channel", "least_change_taken_as_resolved": "0.45 eV"}, "hole barrier": {"bar": "missed, with an error of 0.23 eV in a change of contact in spectra, against 0.20 for predicting no change, though it met the bar in devices and, over all the spectra, for a change of channel", "least_change_taken_as_resolved": "0.45 eV"}}, "failed": {"a barrier's change between two contacts, against spectra": "an error in a change of 0.23 eV, against a bar of 0.40 and 0.20 for predicting no change, though it beat that against devices"}}, "limits": "This is an ideal, clean and static contact to an undoped sheet, unlike a metal that is evaporated straight onto one. The free sheet's edges are moved rigidly, which leaves out the contact's screening of the gap and the mixing of their states. Barriers read from transistors can be far lower. Only pure Fe, Co and Ni have spin, and no charge density wave is looked for, though a contact's free top layer can relax into one. The sheet can shift one thin slab's work function by up to about 0.3 eV.", "caution": "Some of these results are doubtful; see the notes after them.", "definitions": "The electron barrier is the sheet's conduction edge less the Fermi level, and the hole barrier the Fermi level less its valence edge. The spacing is between the two facing planes of atoms. The work of separation parts the two without letting either relax.", "free_sheet": {"structure": "1T", "lattice_A": [3.655, 3.655], "ionisation_energy_eV": 7.399, "electron_affinity_eV": 4.935}, "values": {"electron_barrier_eV": 0.722, "hole_barrier_eV": 1.741, "work_function_of_slab_underside_eV": 5.406, "vacuum_level_change_on_adding_sheet_eV": 0.294, "rigid_work_of_separation_J_per_m2": 7.068, "spacing_between_outer_planes_A": 1.716}, "cells": [{"contact_thickness": "5 planes", "contact_strains": [0.0117, 0.0117], "area_A2": 46.28, "weight": 0.5, "values": {"electron_barrier_eV": 0.724, "hole_barrier_eV": 1.739, "work_function_of_slab_underside_eV": 5.394, "vacuum_level_change_on_adding_sheet_eV": 0.308, "rigid_work_of_separation_J_per_m2": 7.131, "spacing_between_outer_planes_A": 1.714}, "largest_force_eV_per_A": 0.023, "structure_from_learned_potential": {"cell_A": [[7.31, 0.0, 0.0], [-3.655, 6.331, 0.0], [0.0, 0.0, 29.459]], "symbols": ["Sn", "S", "S", "Sn", "S", "S", "Sn", "S", "S", "Sn", "S", "S", "Os", "Os", "Os", "Os", "Os", "Os", "Os", "Os", "Os", "Os", "Os", "Os", "Os", "Os", "Os", "Os", "Os", "Os", "Os", "Os", "Os", "Os", "Os", "Os", "Os", "Os", "Os", "Os", "Os", "Os", "Os", "Os", "Os", "Os", "Os"], "positions_A": [[3.191, 4.983, 20.993], [3.182, 7.094, 22.453], [5.021, 6.052, 17.254], [1.354, 8.151, 20.999], [1.357, 10.263, 22.459], [2.577, 9.322, 17.315], [6.834, 4.978, 20.98], [6.831, 7.087, 22.446], [7.882, 6.966, 17.218], [5.009, 8.135, 20.975], [5.008, 10.25, 22.434], [5.437, 10.221, 17.315], [0.006, 0.002, 15.455], [2.58, 0.902, 15.578], [0.525, 2.775, 15.603], [-1.615, 4.49, 15.612], [5.257, 1.851, 15.548], [3.093, 3.632, 15.457], [1.107, 5.399, 15.596], [-0.522, 1.507, 13.409], [2.089, 2.412, 13.409], [0.0, 4.221, 13.409], [-2.089, 6.03, 13.409], [4.7, 3.316, 13.409], [2.611, 5.125, 13.409], [4.177, 0.603, 13.409], [0.0, 0.0, 11.25], [2.611, 0.904, 11.25], [0.522, 2.713, 11.25], [-1.566, 4.522, 11.25], [5.222, 1.809, 11.25], [3.133, 3.618, 11.25], [1.044, 5.427, 11.25], [-0.522, 1.507, 9.074], [2.089, 2.412, 9.074], [0.0, 4.221, 9.074], [-2.089, 6.03, 9.074], [4.7, 3.316, 9.074], [2.611, 5.125, 9.074], [4.177, 0.603, 9.074], [0.0, 0.0, 7.0], [2.611, 0.904, 7.0], [0.522, 2.713, 7.0], [-1.566, 4.522, 7.0], [5.222, 1.809, 7.0], [3.133, 3.618, 7.0], [1.044, 5.427, 7.0]]}, "structure_after_dft": {"cell_A": [[7.31, 0.0, 0.0], [-3.655, 6.331, 0.0], [0.0, 0.0, 29.459]], "symbols": ["Sn", "S", "S", "Sn", "S", "S", "Sn", "S", "S", "Sn", "S", "S", "Os", "Os", "Os", "Os", "Os", "Os", "Os", "Os", "Os", "Os", "Os", "Os", "Os", "Os", "Os", "Os", "Os", "Os", "Os", "Os", "Os", "Os", "Os", "Os", "Os", "Os", "Os", "Os", "Os", "Os", "Os", "Os", "Os", "Os", "Os"], "positions_A": [[3.245, 5.052, 20.559], [3.23, 7.156, 22.044], [5.012, 6.07, 17.327], [1.373, 8.205, 20.616], [1.411, 10.335, 22.048], [2.588, 9.322, 17.381], [6.901, 5.046, 20.571], [6.861, 7.138, 22.073], [7.883, 6.949, 17.237], [5.063, 8.193, 20.56], [5.08, 10.31, 22.022], [5.464, 10.194, 17.384], [0.02, -0.002, 15.517], [2.569, 0.906, 15.645], [0.53, 2.769, 15.698], [-1.629, 4.479, 15.679], [5.279, 1.859, 15.619], [3.1, 3.631, 15.512], [1.125, 5.364, 15.656], [-0.522, 1.507, 13.488], [2.089, 2.412, 13.488], [0.0, 4.221, 13.488], [-2.089, 6.03, 13.488], [4.7, 3.316, 13.488], [2.611, 5.125, 13.488], [4.177, 0.603, 13.488], [0.0, 0.0, 11.337], [2.611, 0.904, 11.337], [0.522, 2.713, 11.337], [-1.566, 4.522, 11.337], [5.222, 1.809, 11.337], [3.133, 3.618, 11.337], [1.044, 5.427, 11.337], [-0.522, 1.507, 9.188], [2.089, 2.412, 9.188], [0.0, 4.221, 9.188], [-2.089, 6.03, 9.188], [4.7, 3.316, 9.188], [2.611, 5.125, 9.188], [4.177, 0.603, 9.188], [0.0, 0.0, 7.135], [2.611, 0.904, 7.135], [0.522, 2.713, 7.135], [-1.566, 4.522, 7.135], [5.222, 1.809, 7.135], [3.133, 3.618, 7.135], [1.044, 5.427, 7.135]]}}, {"contact_thickness": "6 planes", "contact_strains": [0.0117, 0.0117], "area_A2": 46.28, "weight": 0.5, "values": {"electron_barrier_eV": 0.72, "hole_barrier_eV": 1.743, "work_function_of_slab_underside_eV": 5.418, "vacuum_level_change_on_adding_sheet_eV": 0.281, "rigid_work_of_separation_J_per_m2": 7.005, "spacing_between_outer_planes_A": 1.718}, "largest_force_eV_per_A": 0.031, "structure_from_learned_potential": {"cell_A": [[7.31, 0.0, 0.0], [-3.655, 6.331, 0.0], [0.0, 0.0, 31.591]], "symbols": ["Sn", "S", "S", "Sn", "S", "S", "Sn", "S", "S", "Sn", "S", "S", "Os", "Os", "Os", "Os", "Os", "Os", "Os", "Os", "Os", "Os", "Os", "Os", "Os", "Os", "Os", "Os", "Os", "Os", "Os", "Os", "Os", "Os", "Os", "Os", "Os", "Os", "Os", "Os", "Os", "Os", "Os", "Os", "Os", "Os", "Os", "Os", "Os", "Os", "Os", "Os", "Os", "Os"], "positions_A": [[4.37, 3.758, 23.104], [4.372, 5.863, 24.574], [6.188, 3.217, 19.468], [2.546, 6.909, 23.106], [2.55, 9.033, 24.551], [4.736, 7.52, 19.472], [8.043, 3.762, 23.104], [8.042, 5.86, 24.59], [10.003, 4.936, 19.408], [6.215, 6.91, 23.13], [6.204, 9.03, 24.574], [7.779, 6.958, 19.374], [0.052, -0.025, 17.767], [2.556, 0.916, 17.704], [0.465, 2.68, 17.758], [-1.56, 4.482, 17.611], [5.215, 1.876, 17.752], [3.128, 3.621, 17.607], [1.063, 5.399, 17.734], [-0.522, 1.507, 15.564], [2.089, 2.412, 15.564], [0.0, 4.221, 15.564], [-2.089, 6.03, 15.564], [4.7, 3.316, 15.564], [2.611, 5.125, 15.564], [4.177, 0.603, 15.564], [0.0, 0.0, 13.402], [2.611, 0.904, 13.402], [0.522, 2.713, 13.402], [-1.566, 4.522, 13.402], [5.222, 1.809, 13.402], [3.133, 3.618, 13.402], [1.044, 5.427, 13.402], [-0.522, 1.507, 11.251], [2.089, 2.412, 11.251], [0.0, 4.221, 11.251], [-2.089, 6.03, 11.251], [4.7, 3.316, 11.251], [2.611, 5.125, 11.251], [4.177, 0.603, 11.251], [0.0, 0.0, 9.074], [2.611, 0.904, 9.074], [0.522, 2.713, 9.074], [-1.566, 4.522, 9.074], [5.222, 1.809, 9.074], [3.133, 3.618, 9.074], [1.044, 5.427, 9.074], [-0.522, 1.507, 7.0], [2.089, 2.412, 7.0], [0.0, 4.221, 7.0], [-2.089, 6.03, 7.0], [4.7, 3.316, 7.0], [2.611, 5.125, 7.0], [4.177, 0.603, 7.0]]}, "structure_after_dft": {"cell_A": [[7.31, 0.0, 0.0], [-3.655, 6.331, 0.0], [0.0, 0.0, 31.591]], "symbols": ["Sn", "S", "S", "Sn", "S", "S", "Sn", "S", "S", "Sn", "S", "S", "Os", "Os", "Os", "Os", "Os", "Os", "Os", "Os", "Os", "Os", "Os", "Os", "Os", "Os", "Os", "Os", "Os", "Os", "Os", "Os", "Os", "Os", "Os", "Os", "Os", "Os", "Os", "Os", "Os", "Os", "Os", "Os", "Os", "Os", "Os", "Os", "Os", "Os", "Os", "Os", "Os", "Os"], "positions_A": [[4.399, 3.719, 22.681], [4.391, 5.817, 24.173], [6.201, 3.254, 19.508], [2.584, 6.91, 22.698], [2.594, 9.034, 24.147], [4.734, 7.537, 19.502], [8.093, 3.74, 22.682], [8.103, 5.825, 24.195], [9.999, 4.925, 19.456], [6.256, 6.845, 22.735], [6.242, 8.978, 24.162], [7.794, 6.975, 19.355], [0.074, -0.032, 17.8], [2.537, 0.93, 17.736], [0.475, 2.695, 17.814], [-1.561, 4.489, 17.638], [5.244, 1.916, 17.778], [3.123, 3.641, 17.639], [1.072, 5.388, 17.761], [-0.522, 1.507, 15.607], [2.089, 2.412, 15.607], [0.0, 4.221, 15.607], [-2.089, 6.03, 15.607], [4.7, 3.316, 15.607], [2.611, 5.125, 15.607], [4.177, 0.603, 15.607], [0.0, 0.0, 13.48], [2.611, 0.904, 13.48], [0.522, 2.713, 13.48], [-1.566, 4.522, 13.48], [5.222, 1.809, 13.48], [3.133, 3.618, 13.48], [1.044, 5.427, 13.48], [-0.522, 1.507, 11.316], [2.089, 2.412, 11.316], [0.0, 4.221, 11.316], [-2.089, 6.03, 11.316], [4.7, 3.316, 11.316], [2.611, 5.125, 11.316], [4.177, 0.603, 11.316], [0.0, 0.0, 9.173], [2.611, 0.904, 9.173], [0.522, 2.713, 9.173], [-1.566, 4.522, 9.173], [5.222, 1.809, 9.173], [3.133, 3.618, 9.173], [1.044, 5.427, 9.173], [-0.522, 1.507, 7.121], [2.089, 2.412, 7.121], [0.0, 4.221, 7.121], [-2.089, 6.03, 7.121], [4.7, 3.316, 7.121], [2.611, 5.125, 7.121], [4.177, 0.603, 7.121]]}}], "notes_on_the_results": {"notes": ["a bond in the sheet has changed by over 10%, so the barriers only say where the free sheet's edges would lie"]}, "run_times": ["starting structure from the learned potential PET-MAD, 2 runs (47 to 54 atoms): 82 to 86 s each on 16 vCPUs (AMD EPYC).", "r²SCAN+rVV10 relaxation in our DFT code, 2 runs (47 to 54 atoms): 207 to 269 s each on 16 vCPUs (AMD EPYC).", "r²SCAN+rVV10 single point in our DFT code, 2 runs (47 to 54 atoms): 171 to 187 s each on 16 vCPUs (AMD EPYC, Intel Xeon).", "r²SCAN+rVV10 single points on the whole and its two parts in our DFT code, 2 runs (47 to 54 atoms): 157 to 196 s each on 16 vCPUs (Intel Xeon)."]}